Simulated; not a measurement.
{"series": "Ions by the loss of I from AlMe₃₋ₙIₙ, in the gas", "what_changes": "the number of Me ligands that I replaces, n", "about": "These values are gathered from the members' own records, and the series may have further members that aren't given here. A pair of members is compared in the methods that have both. The methods disagree on it if two put it in opposite orders, each by more than any stated margin, and it's otherwise too close to tell if one is within that margin. Signs are counted likewise. A percentage is null where the mean size is within the margin. Agreement between methods doesn't show that they're right.", "quantities": [{"quantity": "the threshold at 0 K of dissociative attachment, with the electron on what is lost, in eV", "methods_and_checks": ["A threshold is the least energy that an electron has to bring for the parts at rest, with no barrier or resonance calculated, and a negative one means that the step gives out energy. Single points in PySCF, in a triple-zeta basis with diffuse functions (quadruple zeta for CCSD(T)), on ωB97X-D3(BJ) structures, with a shared spin–orbit shift and, unless the value is vertical, zero-point energy. A member may never have been made. Each ion has the lowest form that any start reached. Other isomers weren't searched for, and may lie lower. Thresholds of attachment aren't checked against measurements."], "members": [{"member": "e⁻ + AlMe2I → AlMe2 + I⁻", "ωB97M-V": 0.85, "PBE0-D3(BJ)": 0.74, "r²SCAN-D4": 0.7, "B2GP-PLYP-D3(BJ)": 0.85, "CCSD(T)": 0.8}, {"member": "e⁻ + AlMeI2 → AlMeI + I⁻", "ωB97M-V": 0.61, "PBE0-D3(BJ)": 0.52, "r²SCAN-D4": 0.46, "B2GP-PLYP-D3(BJ)": 0.62, "CCSD(T)": 0.58}, {"member": "e⁻ + AlI3 → AlI2 + I⁻", "ωB97M-V": 0.38, "PBE0-D3(BJ)": 0.31, "r²SCAN-D4": 0.24, "B2GP-PLYP-D3(BJ)": 0.4, "CCSD(T)": 0.37}], "agreement": {"margin": 0.05, "all methods": {"on_each_member's_sign": {"agree": 3, "disagree": 0}, "on_each_pair's_order": {"agree": 3, "disagree": 0}}, "PBE0-D3(BJ) against ωB97M-V": {"on_each_member's_sign": {"agree": 3, "disagree": 0}, "on_each_pair's_order": {"agree": 3, "disagree": 0}, "mean_difference": -0.09, "mean_absolute_difference_as_percent_of_the_mean_size": 14.7, "mean_absolute_difference_in_changes_between_members_as_percent_of_their_mean_size": 8.5}, "r²SCAN-D4 against ωB97M-V": {"on_each_member's_sign": {"agree": 3, "disagree": 0}, "on_each_pair's_order": {"agree": 3, "disagree": 0}, "mean_difference": -0.147, "mean_absolute_difference_as_percent_of_the_mean_size": 23.9, "mean_absolute_difference_in_changes_between_members_as_percent_of_their_mean_size": 2.1}, "B2GP-PLYP-D3(BJ) against ωB97M-V": {"on_each_member's_sign": {"agree": 3, "disagree": 0}, "on_each_pair's_order": {"agree": 3, "disagree": 0}, "mean_difference": 0.01, "mean_absolute_difference_as_percent_of_the_mean_size": 1.6, "mean_absolute_difference_in_changes_between_members_as_percent_of_their_mean_size": 4.3}, "CCSD(T) against ωB97M-V": {"on_each_member's_sign": {"agree": 3, "disagree": 0}, "on_each_pair's_order": {"agree": 3, "disagree": 0}, "mean_difference": -0.03, "mean_absolute_difference_as_percent_of_the_mean_size": 4.9, "mean_absolute_difference_in_changes_between_members_as_percent_of_their_mean_size": 8.5}}}, {"quantity": "the threshold at 0 K of dissociative ionisation, in eV", "methods_and_checks": ["A threshold is the least energy that an electron has to bring for the parts at rest, with no barrier or resonance calculated, and a negative one means that the step gives out energy. Single points in PySCF, in a triple-zeta basis with diffuse functions (quadruple zeta for CCSD(T)), on ωB97X-D3(BJ) structures, with a shared spin–orbit shift and, unless the value is vertical, zero-point energy. A member may never have been made. Each ion has the lowest form that any start reached. Other isomers weren't searched for, and may lie lower. The check that follows covers only the members that are marked as within it. On 16 measured thresholds of dissociative ionisation (of halomethanes, three hydrides and three carbonyls), ωB97M-V is off by a mean of 0.25 eV (2.1%), which passes the limit of 3% that was set beforehand, as do its trends."], "members": [{"member": "e⁻ + AlMe2I → AlMe2⁺ + I + 2 e⁻", "ωB97M-V": 9.77, "PBE0-D3(BJ)": 9.91, "r²SCAN-D4": 9.96, "B2GP-PLYP-D3(BJ)": 9.87, "CCSD(T)": 9.9}, {"member": "e⁻ + AlMeI2 → AlMeI⁺ + I + 2 e⁻", "ωB97M-V": 10.14, "PBE0-D3(BJ)": 10.26, "r²SCAN-D4": 10.27, "B2GP-PLYP-D3(BJ)": 10.17, "CCSD(T)": 10.21}, {"member": "e⁻ + AlI3 → AlI2⁺ + I + 2 e⁻", "ωB97M-V": 10.45, "PBE0-D3(BJ)": 10.56, "r²SCAN-D4": 10.54, "B2GP-PLYP-D3(BJ)": 10.44, "CCSD(T)": 10.46}], "agreement": {"margin": 0.05, "all methods": {"on_each_member's_sign": {"agree": 3, "disagree": 0}, "on_each_pair's_order": {"agree": 3, "disagree": 0}}, "PBE0-D3(BJ) against ωB97M-V": {"on_each_member's_sign": {"agree": 3, "disagree": 0}, "on_each_pair's_order": {"agree": 3, "disagree": 0}, "mean_difference": 0.123, "mean_absolute_difference_as_percent_of_the_mean_size": 1.2, "mean_absolute_difference_in_changes_between_members_as_percent_of_their_mean_size": 4.4}, "r²SCAN-D4 against ωB97M-V": {"on_each_member's_sign": {"agree": 3, "disagree": 0}, "on_each_pair's_order": {"agree": 3, "disagree": 0}, "mean_difference": 0.137, "mean_absolute_difference_as_percent_of_the_mean_size": 1.4, "mean_absolute_difference_in_changes_between_members_as_percent_of_their_mean_size": 14.7}, "B2GP-PLYP-D3(BJ) against ωB97M-V": {"on_each_member's_sign": {"agree": 3, "disagree": 0}, "on_each_pair's_order": {"agree": 3, "disagree": 0}, "mean_difference": 0.04, "mean_absolute_difference_as_percent_of_the_mean_size": 0.5, "mean_absolute_difference_in_changes_between_members_as_percent_of_their_mean_size": 16.2}, "CCSD(T) against ωB97M-V": {"on_each_member's_sign": {"agree": 3, "disagree": 0}, "on_each_pair's_order": {"agree": 3, "disagree": 0}, "mean_difference": 0.07, "mean_absolute_difference_as_percent_of_the_mean_size": 0.7, "mean_absolute_difference_in_changes_between_members_as_percent_of_their_mean_size": 17.6}}}, {"quantity": "the threshold at 0 K of dissociative attachment, with the electron on what remains, in eV", "methods_and_checks": ["A threshold is the least energy that an electron has to bring for the parts at rest, with no barrier or resonance calculated, and a negative one means that the step gives out energy. Single points in PySCF, in a triple-zeta basis with diffuse functions (quadruple zeta for CCSD(T)), on ωB97X-D3(BJ) structures, with a shared spin–orbit shift and, unless the value is vertical, zero-point energy. A member may never have been made. Each ion has the lowest form that any start reached. Other isomers weren't searched for, and may lie lower. Thresholds of attachment aren't checked against measurements."], "members": [{"member": "e⁻ + AlMe2I → AlMe2⁻ + I", "ωB97M-V": 2.85, "PBE0-D3(BJ)": 2.94, "r²SCAN-D4": 2.98, "B2GP-PLYP-D3(BJ)": 2.96, "CCSD(T)": 2.75}, {"member": "e⁻ + AlMeI2 → AlMeI⁻ + I", "ωB97M-V": 1.66, "PBE0-D3(BJ)": 1.82, "r²SCAN-D4": 1.89, "B2GP-PLYP-D3(BJ)": 1.83, "CCSD(T)": 1.66}, {"member": "e⁻ + AlI3 → AlI2⁻ + I", "ωB97M-V": 0.54, "PBE0-D3(BJ)": 0.74, "r²SCAN-D4": 0.84, "B2GP-PLYP-D3(BJ)": 0.77, "CCSD(T)": 0.65}], "agreement": {"margin": 0.05, "all methods": {"on_each_member's_sign": {"agree": 3, "disagree": 0}, "on_each_pair's_order": {"agree": 3, "disagree": 0}}, "PBE0-D3(BJ) against ωB97M-V": {"on_each_member's_sign": {"agree": 3, "disagree": 0}, "on_each_pair's_order": {"agree": 3, "disagree": 0}, "mean_difference": 0.15, "mean_absolute_difference_as_percent_of_the_mean_size": 8.9, "mean_absolute_difference_in_changes_between_members_as_percent_of_their_mean_size": 4.8}, "r²SCAN-D4 against ωB97M-V": {"on_each_member's_sign": {"agree": 3, "disagree": 0}, "on_each_pair's_order": {"agree": 3, "disagree": 0}, "mean_difference": 0.22, "mean_absolute_difference_as_percent_of_the_mean_size": 13.1, "mean_absolute_difference_in_changes_between_members_as_percent_of_their_mean_size": 7.4}, "B2GP-PLYP-D3(BJ) against ωB97M-V": {"on_each_member's_sign": {"agree": 3, "disagree": 0}, "on_each_pair's_order": {"agree": 3, "disagree": 0}, "mean_difference": 0.17, "mean_absolute_difference_as_percent_of_the_mean_size": 10.1, "mean_absolute_difference_in_changes_between_members_as_percent_of_their_mean_size": 5.2}, "CCSD(T) against ωB97M-V": {"on_each_member's_sign": {"agree": 3, "disagree": 0}, "on_each_pair's_order": {"agree": 3, "disagree": 0}, "mean_difference": 0.00333, "mean_absolute_difference_as_percent_of_the_mean_size": 4.2, "mean_absolute_difference_in_changes_between_members_as_percent_of_their_mean_size": 9.1}}}]}